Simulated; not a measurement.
{"formula": "C2H5Cu2N5O5S", "space_group": "P2_1/c", "property": "orbital make-up of the electronic states", "method": {"name": "r²SCAN+rVV10, with Löwdin's projections of the states", "program": "our DFT code", "known_error": "In our tests on 61 crystals, our DFT code and VASP agreed within 0.05 eV on a centre and 1 point on a share nine times in ten, but another choice of orbitals often changes a share by 10 to 60% of itself, and typically moves a centre by 0.1 eV, or by 0.3 for an early metal's d and 0.7 for a metal's p."}, "notes": ["Our DFT code projects the states on free atoms' orbitals, made orthogonal by Löwdin's method, and our own script averages over energy, so counts and shares are approximate.", "A shell's centre is the mean energy of the middle 80% of its filled states, over all its element's atoms, and its marks are the means around their 10% and 90% points. Its count includes its share of the bonds, so a formally empty shell has one too.", "Energies are from the valence-band top, and states are counted down to −12 eV. A shell may have gaps between its marks, so its centre is a mean and needn't be a level. Weight in a distant band can pull a mark far out, and the centre too.", "The shares of the highest filled and the lowest empty state are means over any states that are degenerate with them. Those within 0.3 eV can differ, since a flatter band nearby can outweigh that state.", "The rest of the states lies in shells that aren't named, such as most elements' outer s, or in no orbital, as between the atoms. Most metals' empty p shells aren't projected on, so their neighbours' counts and shares take in part of that weight.", "The remaining notes are on the crystal's structure and ground state.", "r²SCAN binds monovalent Cu in oxides too weakly against divalent Cu and the metal, by about 0.1 eV for each Cu atom in our test against measurement. So it makes Cu₂O unstable against CuO and Cu, though the real one is stable.", "Without a U, the gap in r²SCAN+rVV10 of a compound with moments on an open d shell can be several times too narrow.", "r²SCAN+rVV10 can choose the wrong magnetic order, or give one to a crystal that really has none."], "caution": "Some of these results are doubtful; see the notes after them.", "structure": {"cell": {"a": 8.03, "b": 12.109, "c": 9.255, "beta": 123.43}, "sites": [["Cu", "4e", 0.0679, 0.1069, 0.0952], ["Cu", "4e", 0.1767, 0.0361, 0.7889], ["C", "4e", 0.0621, 0.6682, 0.0554], ["C", "4e", 0.1517, 0.2391, 0.404], ["O", "4e", 0.0037, 0.5411, 0.6308], ["O", "4e", 0.3274, 0.055, 0.6838], ["O", "4e", 0.359, 0.5885, 0.5398], ["O", "4e", 0.3844, 0.6153, 0.8121], ["O", "4e", 0.3964, 0.0703, 0.2162], ["N", "4e", 0.0585, 0.6049, 0.1709], ["N", "4e", 0.0699, 0.2474, 0.9967], ["N", "4e", 0.0793, 0.1526, 0.3018], ["N", "4e", 0.1708, 0.6507, 0.9857], ["N", "4e", 0.2895, 0.1872, 0.9123], ["H", "4e", 0.1324, 0.5751, 0.7201], ["H", "4e", 0.216, 0.721, 0.9574], ["H", "4e", 0.2822, 0.5947, 0.0499], ["H", "4e", 0.3702, 0.2216, 0.8695], ["H", "4e", 0.3838, 0.1588, 0.0369], ["S", "4e", 0.4479, 0.5482, 0.7189]], "relaxed_in": "r²SCAN+rVV10", "starting_structure": "a measured one from the Crystallography Open Database"}, "values": {"filled_shells": {"Cu 3d": {"electrons_per_atom": 9.3, "centre_eV": -2.27, "lower_mark_eV": -4.9, "upper_mark_eV": -0.8}, "C 2p": {"electrons_per_atom": 1.9, "centre_eV": -6.69, "lower_mark_eV": -11.0, "upper_mark_eV": -1.6}, "O 2p": {"electrons_per_atom": 5.0, "centre_eV": -3.88, "lower_mark_eV": -7.6, "upper_mark_eV": -1.0}, "N 2p": {"electrons_per_atom": 3.9, "centre_eV": -5.71, "lower_mark_eV": -10.4, "upper_mark_eV": -1.1}, "H 1s": {"electrons_per_atom": 0.4, "centre_eV": -7.86, "lower_mark_eV": -10.5, "upper_mark_eV": -5.5}, "S 3p": {"electrons_per_atom": 1.2, "centre_eV": -6.76, "lower_mark_eV": -7.8, "upper_mark_eV": -4.3}}, "shares_within_0.3_eV_of_the_valence_band_top_percent": {"N 2p": 54, "Cu 3d": 19, "O 2p": 13, "C 2p": 10, "the rest": 5}, "shares_within_0.3_eV_of_the_conduction_band_bottom_percent": {"Cu 3d": 61, "O 2p": 16, "N 2p": 15, "C 2p": 1, "the rest": 8}, "shares_of_the_highest_filled_state_percent": {"N 2p": 50, "Cu 3d": 21, "O 2p": 17, "C 2p": 6, "the rest": 6}, "shares_of_the_lowest_empty_state_percent": {"Cu 3d": 64, "N 2p": 14, "O 2p": 12, "C 2p": 1, "the rest": 8}}, "ground_state": {"method": "r²SCAN+rVV10", "program": "our DFT code", "energy_above_hull_meV_per_atom": 139, "magnetic_order": "antiferromagnetic"}, "notes_on_the_results": {"notes": ["What a shell has below the lowest energy that is counted, as in the 2s bands of N, O and F, is left out, so its count can be short. That limit may run through a band here, so the marks and centres of C 2p, N 2p and H 1s may depend on it."]}, "run_times": {"this_property": ["Our DFT code, r²SCAN+rVV10 single point with density of states (80 atoms, 48 k-points, 280-point k-mesh for the density of states, spin-polarised): 18 min on 16 vCPUs (AMD EPYC)."]}}